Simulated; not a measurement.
{"formula": "Ti3O5", "space_group": "C2/c", "property": "vacancy", "of": {"defect": "Ti vacancy", "charge": 0}, "method": {"name": "r²SCAN+U (U = 1.4 eV on Ti) supercell, relaxed in a fixed cell", "program": "dft", "known_error": ""}, "notes": ["Those differ slightly, which adds to the error of any difference between the runs, and can by itself fail a check.", "Only the neutral defect was calculated, though in a crystal with a gap a charged one may cost less.", "An element's sites are numbered in the order in which the structure lists them.", "The remaining notes are on the crystal's structure and ground state.", "A real form can lie above another if it is made at high pressure or temperature. DFT can also misrank two forms, as r²SCAN puts rutile above anatase, and hcp Co above bcc.", "r²SCAN+U can choose the wrong magnetic order, or give one to a crystal that really has none.", "A U can give moments to a compound with one d electron that really has none, as it does the metal SrVO₃, and VO₂, whose ions really pair."], "caution": "Some of these results are doubtful; see the notes after them.", "structure": {"cell": {"a": 10.406, "b": 5.056, "c": 7.191, "beta": 112.79}, "sites": [["Ti", "4a", 0, 0, 0], ["Ti", "8f", 0.1324, 0.4899, 0.227], ["O", "4e", 0, 0.1877, 0.25], ["O", "8f", 0.0744, 0.3348, 0.942], ["O", "8f", 0.1849, 0.1469, 0.6538]], "relaxed_in": "r²SCAN+U (U = 1.4 eV on Ti)", "starting_structure": "a measured one from the Crystallography Open Database"}, "values": {"formation_energy_with_its_atom_put_in_its_element_eV": null, "element_as": null, "change_of_net_moment_muB": null}, "ground_state": {"method": "r²SCAN+U", "program": "dft", "energy_above_hull_meV_per_atom": 14, "magnetic_order": "ferromagnetic", "kind_of_order_is_decided_in_this_method": false}, "notes_on_the_results": {"notes": ["Another defect let the crystal relax to a form that is 5 meV per atom lower, so the crystal may be unstable, though in a metal so small a gain may come from the sampling of k-points.", "Its energy isn't settled. The supercell's run with the atom put back didn't finish, so it isn't known how much the crystal itself gains by distorting. It changes the moments of atoms over 5.0 Å away by up to 0.5 μB, so the supercell has left the crystal's magnetic state. In a supercell of 96 atoms that repeats every 10.4 Å, the calculation gave 2.25 eV for the vacancy on Ti2, against Ti's fitted energy. The cell's net moment changed by −4.00 μB. A lone vacancy's energy in this crystal may be very different, so nothing here counts as a value. A learned potential (PET-OMat) gave DFT its first guess. 19 further starting structures for DFT had a new bond or two between the vacancy's anions, or one anion moved into the empty site. One of the second kind gave the lowest form.", "The remaining notes are on the crystal's structure and ground state.", "The crystal lies 14 meV per atom above another structure of this formula, one from our own calculations in space group Cmc2_1.", "The magnetic order is undecided, since the lowest states are too close to rank with confidence."]}, "run_times": {"this_property": ["The learned potential PET-OMat, relaxations of a supercell with a vacancy (95 atoms, 2 defect positions): 70 s on 16 vCPUs (AMD EPYC).", "r²SCAN+U relaxation in a fixed cell, 14 runs (95 atoms, 18 k-points, spin-polarised): from 9.3 min (7 steps) to 55 min (59 steps) on 16 vCPUs (AMD EPYC), summing to 7.1 h.", "r²SCAN+U single point, 4 runs (spin-polarised): from 10 s (16 atoms, 108 k-points) to 5.9 min (95 atoms, 18 k-points) on 16 vCPUs (AMD EPYC), summing to 8.7 min.", "r²SCAN+U relaxation in a fixed cell, unconverged (95 atoms, 18 k-points, spin-polarised, 62 steps): 63 min on 16 vCPUs (AMD EPYC).", "r²SCAN+U relaxation in a fixed cell, 7 runs (95 atoms, 18 k-points, spin-polarised): from 29 min (38 steps) to 51 min (53 steps) on 16 vCPUs (AMD EPYC), summing to 4.8 h.", "r²SCAN+U relaxation in a fixed cell, unconverged (95 atoms, 18 k-points, spin-polarised, 62 steps): 40 min on 16 vCPUs (AMD EPYC).", "r²SCAN+U single point, 2 runs (95 atoms, 144 k-points, spin-polarised): 49 min to 2.6 h each on 32 vCPUs.", "r²SCAN+U relaxation in a fixed cell, with its SCF unconverged (96 atoms, 18 k-points, spin-polarised): 32 min on 16 vCPUs (AMD EPYC).", "r²SCAN+U relaxation in a fixed cell, unfinished (96 atoms, 18 k-points, spin-polarised): 6.3 h on 32 vCPUs (AMD EPYC).", "Together these used 536 vCPU-hours.", "Its runs, timed or not, include those on the perfect crystal, but not any shared ones behind its element's energy."]}}